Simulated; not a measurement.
{"formula": "NaMg2(SO3)2(OH)·H2O", "space_group": "P-1", "property": "phonon spectrum", "method": {"name": "harmonic phonons by finite displacements in r²SCAN+rVV10", "program": "The DFT code for the forces and phonopy 4.13 for the interpolation, with our own scripts for the force constants and sums", "known_error": "In our tests of r²SCAN on insulators without moments, the highest optical frequency at Γ, without any longitudinal shift, was typically 1.3% from the measured one (91 crystals) and the entropy at 298 K 1.2% (62), with nine in ten within about 6 and 4%, but one soft polar mode was 30% too low."}, "notes": ["The force constants are from frozen waves at 8 distinct wavevectors, on a superlattice that is at least 12 Å across.", "The LO–TO splitting is from Born charges and ε∞ found by perturbation theory with r²SCAN.", "The optical frequencies at Γ are without the shift of the longitudinal modes.", "The sums over the modes are given whether or not the crystal survives to each temperature, and leave out anharmonicity and thermal expansion.", "An instability between the calculated wavevectors could be missed, as could a weak one to a uniform strain.", "The Debye temperature is that of a Debye spectrum with the same mean frequency, and can lie far from the usual one, which rests on the sound waves.", "The dispersion's lines are in the reciprocal axes of the conventional cell, and run from Γ up to the wave that doubles the primitive cell. A point with * is interpolated, which is least sure for the lowest branches, and can make a real mode imaginary. At ζ = 0 the longitudinal modes have their shift for that direction. Only the lowest and the highest modes are listed, and … stands for the rest.", "Wavevectors q are in the reciprocal axes of the conventional cell.", "The remaining notes are on the crystal's structure and ground state.", "The gap in r²SCAN+rVV10 is typically 20 to 30% too narrow, by our tests."], "caution": "Some of these results are doubtful; see the notes after them.", "structure": {"cell": {"a": 6.278, "b": 7.675, "c": 8.815, "alpha": 100.29, "beta": 109.63, "gamma": 112.26}, "sites": [["Na", "2i", 0.0679, 0.178, 0.4141], ["Mg", "1a", 0, 0, 0], ["Mg", "1d", 0.5, 0, 0], ["Mg", "2i", 0.3186, 0.8273, 0.3102], ["H", "2i", 0.0518, 0.5567, 0.7679], ["H", "2i", 0.1167, 0.7133, 0], ["H", "2i", 0.1992, 0.4439, 0.2296], ["S", "2i", 0.2571, 0.2582, 0.7999], ["S", "2i", 0.4359, 0.6964, 0.6534], ["O", "2i", 0.0156, 0.8319, 0.3449], ["O", "2i", 0.0987, 0.5168, 0.2141], ["O", "2i", 0.2138, 0.8542, 0.0722], ["O", "2i", 0.2337, 0.0865, 0.8756], ["O", "2i", 0.2861, 0.2509, 0.2307], ["O", "2i", 0.322, 0.7466, 0.7734], ["O", "2i", 0.4054, 0.2444, 0.6977], ["O", "2i", 0.4698, 0.8596, 0.5711]], "relaxed_in": "r²SCAN+rVV10", "starting_structure": "a calculated one from the Materials Project"}, "values": {"has_imaginary_modes": false, "highest_frequency_cm-1": 3672, "optical_frequencies_at_gamma_cm-1": [84, 84, 108, 112, 113, 119, 125, 137, 140, 142, 149, 154, 158, 160, 169, 171, 181, 191, 193, 204, 207, 213, 221, 225, 231, 232, 239, 241, 252, 267, 271, 284, 288, 288, 294, 300, 310, 319, 325, 342, 351, 364, 378, 397, 405, 411, 422, 428, 446, 454, 475, 478, 481, 487, 490, 531, 534, 545, 558, 642, 646, 651, 656, 662, 664, 746, 746, 756, 763, 884, 891, 899, 903, 909, 946, 952, 955, 964, 969, 988, 997, 999, 1007, 1038, 1050, 1660, 1661, 3376, 3378, 3385, 3385, 3663, 3665], "highest_longitudinal_frequency_at_gamma_cm-1": 3672, "frequencies_at_zone_boundary_cm-1": {"q = (1/2, 0, 1/2)": [38, 81, 82, 91, 94, 97, 111, 120, 128, 135, 140, 148, 160, 160, 163, 171, 176, 176, 181, 184, 189, 196, 203, 218, 220, 222, 226, 233, 238, 248, 255, 266, 269, 274, 282, 286, 295, 306, 306, 312, 319, 326, 336, 338, 346, 354, 382, 388, 415, 415, 435, 451, 459, 460, 480, 482, 494, 497, 534, 537, 554, 558, 652, 653, 654, 655, 670, 671, 743, 748, 758, 776, 883, 899, 901, 916, 926, 929, 950, 962, 969, 992, 994, 999, 1000, 1006, 1051, 1077, 1656, 1656, 3365, 3376, 3411, 3412, 3662, 3665], "q = (0, 1/2, 0)": [40, 58, 79, 82, 87, 102, 115, 115, 119, 126, 134, 143, 144, 152, 158, 158, 165, 169, 174, 175, 177, 192, 196, 207, 214, 216, 216, 227, 231, 236, 244, 252, 269, 275, 283, 291, 292, 294, 311, 319, 321, 339, 344, 346, 373, 386, 398, 404, 410, 425, 437, 449, 450, 474, 477, 487, 489, 497, 531, 534, 547, 559, 646, 648, 652, 660, 661, 666, 748, 749, 754, 771, 886, 888, 894, 909, 922, 940, 959, 960, 968, 984, 988, 995, 1003, 1005, 1045, 1049, 1662, 1667, 3380, 3382, 3387, 3388, 3665, 3670], "q = (0, 0, 1/2)": [45, 59, 66, 74, 82, 88, 116, 118, 126, 126, 132, 136, 143, 150, 154, 161, 166, 168, 176, 189, 194, 194, 200, 202, 205, 208, 223, 230, 234, 235, 250, 253, 266, 275, 280, 288, 289, 293, 309, 310, 322, 331, 342, 355, 366, 377, 397, 407, 410, 428, 433, 455, 459, 477, 477, 483, 490, 504, 530, 535, 548, 555, 646, 648, 653, 654, 661, 663, 746, 754, 756, 784, 890, 895, 901, 902, 938, 941, 957, 963, 964, 980, 989, 995, 1004, 1012, 1050, 1050, 1659, 1662, 3373, 3381, 3385, 3387, 3666, 3666], "q = (1/2, 0, 0)": [51, 79, 81, 87, 97, 108, 116, 122, 123, 130, 138, 151, 154, 159, 163, 169, 175, 185, 187, 191, 192, 201, 202, 203, 216, 227, 232, 236, 240, 247, 251, 255, 269, 274, 276, 281, 300, 302, 309, 314, 322, 323, 338, 342, 345, 348, 384, 392, 416, 420, 437, 440, 459, 462, 482, 484, 491, 492, 535, 535, 555, 557, 651, 654, 655, 662, 668, 671, 745, 749, 760, 775, 887, 888, 906, 910, 927, 932, 949, 967, 969, 989, 994, 999, 1003, 1015, 1047, 1070, 1656, 1656, 3366, 3373, 3407, 3413, 3664, 3665], "q = (1/2, 1/2, 0)": [57, 77, 82, 90, 100, 101, 107, 125, 130, 139, 145, 147, 152, 160, 165, 169, 171, 172, 182, 188, 191, 202, 205, 206, 214, 222, 223, 234, 236, 250, 261, 267, 271, 274, 279, 285, 297, 301, 312, 314, 321, 323, 334, 342, 344, 353, 382, 389, 407, 420, 439, 445, 457, 463, 485, 485, 491, 492, 535, 539, 555, 557, 651, 653, 654, 656, 670, 670, 743, 749, 758, 777, 888, 891, 903, 906, 923, 941, 950, 961, 979, 989, 994, 995, 1004, 1007, 1052, 1065, 1656, 1657, 3366, 3373, 3411, 3412, 3663, 3665], "q = (0, 1/2, 1/2)": [59, 70, 71, 85, 87, 100, 114, 120, 124, 124, 128, 138, 140, 144, 146, 161, 164, 174, 178, 182, 189, 190, 195, 202, 208, 213, 221, 228, 231, 237, 244, 253, 266, 266, 288, 292, 295, 302, 309, 318, 327, 327, 341, 353, 376, 382, 397, 406, 408, 422, 423, 455, 459, 476, 477, 488, 488, 502, 530, 535, 554, 556, 641, 650, 652, 652, 657, 667, 745, 749, 754, 772, 886, 890, 892, 911, 928, 956, 961, 961, 976, 977, 985, 994, 1008, 1009, 1044, 1048, 1663, 1667, 3374, 3383, 3385, 3396, 3665, 3666], "q = (1/2, 1/2, 1/2)": [66, 76, 92, 94, 102, 106, 113, 125, 126, 133, 146, 146, 153, 154, 163, 165, 168, 176, 184, 191, 192, 196, 199, 209, 218, 228, 231, 234, 239, 244, 259, 259, 268, 271, 277, 284, 300, 304, 310, 313, 322, 328, 335, 340, 343, 347, 380, 399, 413, 424, 432, 444, 454, 462, 480, 484, 492, 497, 534, 535, 554, 558, 649, 654, 656, 662, 668, 671, 746, 749, 760, 774, 881, 889, 898, 913, 935, 940, 948, 951, 966, 990, 991, 1004, 1005, 1022, 1045, 1064, 1656, 1657, 3364, 3374, 3408, 3412, 3664, 3665]}, "dispersion_cm-1": {"(ζ, 0, 0)": {"ζ = 0": [0, 0, 0, 84, 89, 110, 112, 118, 119, 125, 139, 140, 142, 149, 154, 158, 160, "…", 3380, 3385, 3409, 3665, 3665], "ζ = 1/4*": [50, 53, 66, 87, 95, 103, 114, 118, 122, 133, 137, 150, 155, 156, 157, "…", 3375, 3399, 3411, 3665, 3665], "ζ = 1/2": [51, 79, 81, 87, 97, 108, 116, 122, 123, 130, 138, 151, 154, 159, 163, "…", 3373, 3407, 3413, 3664, 3665]}, "(0, ζ, 0)": {"ζ = 0": [0, 0, 0, 84, 85, 108, 112, 113, 119, 125, 139, 141, 142, 149, 154, 160, 161, "…", 3382, 3385, 3390, 3665, 3671], "ζ = 1/4*": [27, 37, 57, 82, 86, 105, 111, 118, 122, 127, 132, 141, 145, 148, 152, "…", 3382, 3385, 3390, 3665, 3671], "ζ = 1/2": [40, 58, 79, 83, 87, 102, 115, 115, 119, 125, 134, 143, 144, 152, 158, "…", 3382, 3387, 3388, 3665, 3670]}, "(0, 0, ζ)": {"ζ = 0": [0, 0, 0, 84, 85, 109, 112, 114, 119, 125, 138, 140, 142, 149, 154, 160, 161, "…", 3379, 3385, 3386, 3665, 3666], "ζ = 1/4*": [27, 36, 64, 80, 83, 91, 98, 122, 123, 128, 139, 141, 144, 150, 151, "…", 3380, 3385, 3386, 3665, 3666], "ζ = 1/2": [45, 59, 66, 74, 82, 88, 116, 118, 126, 126, 132, 136, 143, 150, 154, "…", 3381, 3385, 3387, 3666, 3666]}}, "density_of_states": {"bin_width_cm-1": 200, "percent_of_modes": [23, 26, 15, 10, 12, 4, 0, 0, 2, 0, 0, 0, 0, 0, 0, 0, 3, 1, 2]}, "mean_frequency_cm-1": 664, "mean_frequency_by_element_cm-1": {"Na": 158, "Mg": 323, "H": 1713, "S": 512, "O": 458}, "debye_temperature_of_the_mean_frequency_K": 1275, "widest_gap_cm-1": 1695, "branch_groups": [{"branches": 58, "range_cm-1": [0, 504], "kinetic_energy_percent": {"O": 57, "Mg": 20, "S": 11, "Na": 10}}, {"branches": 4, "range_cm-1": [530, 560], "kinetic_energy_percent": {"O": 82, "S": 12}}, {"branches": 6, "range_cm-1": [641, 672], "kinetic_energy_percent": {"O": 46, "H": 33, "S": 19}}, {"branches": 4, "range_cm-1": [743, 800], "kinetic_energy_percent": {"H": 89}}, {"branches": 14, "range_cm-1": [881, 1023], "kinetic_energy_percent": {"O": 48, "H": 28, "S": 24}}, {"branches": 2, "range_cm-1": [1037, 1080], "kinetic_energy_percent": {"O": 67, "S": 29}}, {"branches": 2, "range_cm-1": [1656, 1669], "kinetic_energy_percent": {"H": 93}}, {"branches": 4, "range_cm-1": [3364, 3420], "kinetic_energy_percent": {"H": 94}}, {"branches": 2, "range_cm-1": [3662, 3672], "kinetic_energy_percent": {"H": 94}}], "zero_point_energy_meV_per_atom": 123.6, "vibrational_free_energy_meV_per_atom": {"50 K": 123, "100 K": 122, "200 K": 115, "298 K": 101, "600 K": 31, "1000 K": -112}, "vibrational_entropy_J_per_K_mol_atoms": {"50 K": 1.0, "100 K": 3.9, "200 K": 10.3, "298 K": 15.8, "600 K": 28.6, "1000 K": 39.5}, "isochoric_heat_capacity_J_per_K_mol_atoms": {"50 K": 2.3, "100 K": 6.4, "200 K": 12.1, "298 K": 15.6, "600 K": 20.4, "1000 K": 22.4}, "isochoric_specific_heat_at_298_K_J_per_g_K": 0.936, "mean_on_site_force_constant_N_per_m": {"Na": 41, "Mg": 172, "H": 265, "S": 735, "O": 344}, "rms_displacement_along_one_axis_at_298_K_Å": {"Na": 0.155, "Mg": 0.092, "H": 0.158, "S": 0.092, "O": 0.114}, "rms_displacement_along_one_axis_at_0_K_Å": {"Na": 0.075, "Mg": 0.052, "H": 0.132, "S": 0.047, "O": 0.064}, "rms_displacement_by_axis_at_298_K_Å": {"Na": {"a": 0.188, "b": 0.157, "c": 0.109}, "Mg": {"a": 0.08, "b": 0.099, "c": 0.088}, "H": {"a": 0.151, "b": 0.152, "c": 0.17}, "S": {"a": 0.089, "b": 0.091, "c": 0.095}, "O": {"a": 0.1, "b": 0.12, "c": 0.112}}}, "ground_state": {"method": "r²SCAN+rVV10", "program": "dft", "energy_above_hull_meV_per_atom": 50, "magnetic_order": "none"}, "notes_on_the_results": {"notes": ["The zone's boundary is listed only where a wave doubles the cell. The softest mode there has 59% of its kinetic energy on O, 18% on Na, 13% on S and 10% on Mg. O moves furthest.", "The displacements are rough, since they rest on long waves that slide layers, chains or molecules past one another."]}, "run_times": {"this_property": ["r²SCAN+rVV10 single point, 450 runs: from 5 s (32 atoms, 32 k-points) to 31 s (64 atoms, 16 k-points) on 16 vCPUs (AMD EPYC), summing to 2.0 h.", "r²SCAN DFPT permittivity and Born charges with their ground state (32 atoms, 36 k-points, further k-points of its own for the field's response): 23 s on 16 vCPUs (AMD EPYC).", "phonopy, phonon spectrum and thermal properties from given force constants (32 atoms): 17 s on 4 vCPUs (AMD EPYC).", "phonopy, phonon density of states from given force constants (32 atoms): 7 s on 4 vCPUs (AMD EPYC).", "phonopy, phonon dispersion from given force constants (32 atoms): 2 s on 4 vCPUs (AMD EPYC).", "Together these used 32 vCPU-hours."]}}